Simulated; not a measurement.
{"formula": "Y2Pd3Pt3", "space_group": "Pmmm", "property": "plasma frequency and Fermi velocity", "method": {"name": "r²SCAN", "program": "The DFT code and BoltzTraP2 26.3.1", "known_error": "In our tests on 28 metals, its plasma frequencies missed the measured ones by 13% in the median and were mostly too high, most of all in the magnets Fe and FeSn, at 1.7 and 2.6 times the measured."}, "notes": ["BoltzTraP2 interpolated the bands from 4496 irreducible k-points. The sums over the Fermi surface are at 300 K, without spin–orbit coupling. The plasma frequency is Drude's, unscreened. All electrons are taken to have one mean free path λ, which isn't calculated. Correlations that make electrons heavier are left out."], "structure": {"cell": {"a": 4.057, "b": 4.086, "c": 8.292}, "sites": [["Y", "2q", 0, 0, 0.2498], ["Pd", "1b", 0.5, 0, 0], ["Pd", "2t", 0.5, 0.5, 0.2491], ["Pt", "1d", 0.5, 0, 0.5], ["Pt", "1e", 0, 0.5, 0], ["Pt", "1g", 0, 0.5, 0.5]], "relaxed_in": "r²SCAN", "starting_structure": "a calculated one from the Alexandria database"}, "values": {"plasma_frequency_eV": 4.68, "rms_fermi_velocity_1e5_m_per_s": 5.31, "resistivity_times_mean_free_path_1e-16_ohm_m2": 13.4, "lowest_plasma_frequency_eV": 3.97, "highest_plasma_frequency_eV": 5.26, "resistivity_times_mean_free_path_along_best_axis_1e-16_ohm_m2": 10.6, "resistivity_times_mean_free_path_along_worst_axis_1e-16_ohm_m2": 17.8}, "ground_state": {"method": "r²SCAN", "program": "dft", "energy_above_hull_meV_per_atom": 0, "magnetic_order": "none"}, "notes_on_the_results": {"notes": ["The plasma frequency is 5.26 eV along a, 4.71 along b and 3.97 along c, with a root mean square of 4.68. On their own k-mesh, these sums have 0.51 states per eV and atom at the Fermi level.", "The resistivity times λ is 10.6 × 10⁻¹⁶ Ω m² along a, 13.8 along b and 17.8 along c, with a harmonic mean of 13.4."]}, "run_times": {"this_property": ["r²SCAN single point with band energies (8 atoms, 320 k-points, bands at 107 k-points): 25 s on 4 vCPUs (AMD EPYC).", "r²SCAN single point with band energies, 12 runs (8 atoms, 320 k-points): from 9 s (bands at 270 k-points) to 21 s (bands at 1,124 k-points) on 16 vCPUs, summing to 3.3 min.", "BoltzTraP2, band interpolation and Boltzmann transport, 4 runs (8 atoms, 6 bands): from 7 s (107 irreducible k-points) to 30 s (1,656 irreducible k-points) on 4 vCPUs (AMD EPYC), summing to 59 s.", "BoltzTraP2, band interpolation and Boltzmann transport (8 atoms, 6 bands, 4,496 irreducible k-points): 62 s on 32 vCPUs (AMD EPYC).", "Together these used 92 vCPU-minutes."]}}